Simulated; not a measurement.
{"formula": "Ba4Cu3Zn", "space_group": "Pmm2", "property": "orbital make-up of the electronic states", "method": {"name": "r²SCAN, with Löwdin's projections of the states", "program": "our DFT code", "known_error": "In our tests on 61 crystals, our DFT code and VASP agreed within 0.05 eV on a centre and 1 point on a share nine times in ten, but another choice of orbitals often changes a share by 10 to 60% of itself, and typically moves a centre by 0.1 eV, or by 0.3 for an early metal's d and 0.7 for a metal's p."}, "notes": ["Our DFT code projects the states on free atoms' orbitals, made orthogonal by Löwdin's method, and our own script averages over energy, so counts and shares are approximate.", "A shell's centre is the mean energy of the middle 80% of its filled states, over all its element's atoms, and its marks are the means around their 10% and 90% points. Its count includes its share of the bonds, so a formally empty shell has one too.", "In our tests against measurement (in arXiv:1505.05245 and arXiv:2007.11150), r²SCAN put the d states of Zn and Cd 1.6 to 3.2 eV too high.", "Energies are from the Fermi level, and states are counted down to −12 eV, or −17 for Ba 5p and Zn 3d. A shell may have gaps between its marks, so its centre is a mean and needn't be a level. Weight in a distant band can pull a mark far out, and the centre too.", "Densities of states are of both spins, and are converged to about 5%, except beside narrow peaks and in dips. Those at the Fermi level are averaged over about 0.1 eV, so beside a steep edge they take in its tail.", "The rest of the states lies in shells that aren't named, such as most elements' outer s, or in no orbital, as between the atoms. Most metals' empty p shells aren't projected on, so their neighbours' counts and shares take in part of that weight.", "The empty d shell of Ba is projected on for the shares, and not for the counts.", "The d shell of Ba is wide enough to take in part of the neighbours' states, so its weight at the Fermi level can be too high.", "These states are calculated without spin–orbit coupling, which would split Ba 5p."], "structure": {"cell": {"a": 4.45, "b": 4.448, "c": 14.404}, "sites": [["Ba", "1a", 0, 0, 0], ["Ba", "1b", 0, 0.5, 0.4895], ["Ba", "1c", 0.5, 0, 0.7296], ["Ba", "1d", 0.5, 0.5, 0.2368], ["Cu", "1a", 0, 0, 0.3262], ["Cu", "1b", 0, 0.5, 0.8267], ["Cu", "1c", 0.5, 0, 0.4001], ["Zn", "1d", 0.5, 0.5, 0.9066]], "relaxed_in": "r²SCAN", "starting_structure": "a calculated one from the Alexandria database"}, "values": {"filled_shells": {"Ba 5p": {"electrons_per_atom": 6.0, "centre_eV": -14.38, "lower_mark_eV": -14.6, "upper_mark_eV": -14.2}, "Cu 3d": {"electrons_per_atom": 9.9, "centre_eV": -2.94, "lower_mark_eV": -3.4, "upper_mark_eV": -2.4}, "Zn 3d": {"electrons_per_atom": 10.0, "centre_eV": -7.43, "lower_mark_eV": -7.5, "upper_mark_eV": -7.4}}, "states_at_the_fermi_level_per_eV_per_atom": 0.7, "mean_states_per_eV_per_atom_in_ranges_from_the_fermi_level": {"−1.5 to 0 eV": 0.49, "−0.3 to 0 eV": 0.61, "0 to 0.3 eV": 0.85, "0 to 1.5 eV": 1.22}, "shares_at_the_fermi_level_percent": {"Ba 5d": 66, "Cu 3d": 3, "the rest": 32}, "states_at_the_fermi_level_per_eV_per_atom_of_its_element": {"Ba 5d": 0.92, "Cu 3d": 0.047, "Zn 3d": 0.006}}, "ground_state": {"method": "r²SCAN", "program": "our DFT code", "energy_above_hull_meV_per_atom": 50, "magnetic_order": "none"}, "notes_on_the_results": {"notes": ["Within 1.5 eV of the Fermi level the density of states, per eV and atom and averaged over about 0.1 eV, is highest (1.63) at +0.95 eV. Within 1.5 eV of the Fermi level it is lowest (0.16) at −1.15 eV."]}, "run_times": {"this_property": ["Our DFT code, r²SCAN single point with density of states, 2 runs (8 atoms, 192 k-points, 1,125-point k-mesh for the density of states): 59 to 63 s each on 16 vCPUs (AMD EPYC).", "Of these, the runs added for the analysis of the shells (methods run: r²SCAN) used 17 vCPU-minutes.", "Of these, the runs added for the analysis of the Fermi level (methods run: r²SCAN) used 16 vCPU-minutes.", "A calculation may also rest on runs that weren't added for it."]}}